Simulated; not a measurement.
{"formula": "Y2HfAs3", "space_group": "I4/mmm", "property": "relaxed structure and formation energy", "method": {"name": "r²SCAN", "program": "dft", "known_error": "On compounds other than oxides and halides in our tests, it missed measured formation enthalpies by 0.06 eV per atom and volumes by 1.6% on average. Its competing phases and elements may have used any of our builds. Put on one zero, their energies agreed within 0.13 meV per atom in nine of ten, but about one magnetic run in fifty ended in another state."}, "notes": ["A learned potential took the relaxation's first steps, and DFT finished it. No distortion of lower symmetry was looked for, except any that an order of spins or orbitals brings, so the crystal may be unstable against one.", "The values with spin–orbit coupling rest on a further run, with no atom moved. All the others leave it out.", "The hull is built from a list of measured and predicted phases of these elements, in the same method. Most of those were relaxed by a learned potential and then loosely by DFT, which in a few left the potential's cell as it was.", "In our tests the cohesive energies of 22 transition metals missed by 0.4 eV per atom on average, and a compound carries its elements' errors in proportion.", "The states at the Fermi level are averaged over about 0.1 eV.", "A label such as As1 counts that element's sites, in the structure's order.", "The formation energy is relative to hcp Y (ferromagnetic in r²SCAN, unlike the real metal; the moments lower that metal by about 40 meV per Y atom), hcp Hf and black As (not its usual form).", "Our list of phases has no other structure of this formula, so none was compared."], "values": {"formation_energy_eV_per_atom": -1.544, "energy_above_hull_meV_per_atom": 51, "cohesive_energy_eV_per_atom": 5.41, "band_gap_eV": 0.0, "states_at_fermi_level_per_eV_per_atom": 0.26, "unenhanced_sommerfeld_coefficient_mJ_per_K2_per_mol_of_atoms": 0.6, "density_g_per_cm3": 7.08, "volume_Å3_per_atom": 22.73, "magnetic_order": "none", "formation_energy_with_spin_orbit_eV_per_atom": -1.543, "band_gap_with_spin_orbit_eV": 0.0, "states_at_fermi_level_with_spin_orbit_per_eV_per_atom": 0.26, "dimensions_of_bonding": 3, "is_polar": false, "nearest_neighbours_Å": {"Hf–As": 2.72, "Y–As": 2.83}, "neighbours": {"Y": "6 As (1 at 2.83, 4 at 2.84 and 1 at 2.91 Å) [YAs₆ octahedron]", "Hf": "6 As (2 at 2.72 and 4 at 2.84 Å) [HfAs₆ octahedron]", "As1": "2 Y at 2.83 Å and 4 Hf at 2.84 Å", "As2": "1 Hf at 2.72 Å and 5 Y (4 at 2.84 and 1 at 2.91 Å)"}, "shortest_distances_of_other_pairs_Å": {"Y–Y": 3.99}, "lowest_mixture_of_other_formulas": [{"formula": "YAs", "space_group": "Fm-3m", "share_of_atoms": 0.667, "formation_energy_eV_per_atom": -1.816, "structure_is_from": "the Materials Project"}, {"formula": "HfAs", "space_group": "P6_3/mmc", "share_of_atoms": 0.333, "formation_energy_eV_per_atom": -1.151, "structure_is_from": "the Materials Project"}], "energy_above_that_mixture_meV_per_atom": 51}, "structure": {"cell": {"a": 4.013, "c": 16.936}, "sites": [["Y", "4e", 0, 0, 0.3328], ["Hf", "2a", 0, 0, 0], ["As", "2b", 0, 0, 0.5], ["As", "4e", 0, 0, 0.1607]], "relaxed_in": "r²SCAN", "before_relaxation": {"source": "a calculated one from the Alexandria database", "space_group": "I4/mmm", "cell": {"a": 4.022, "c": 16.981}, "sites": [["Y", "4e", 0, 0, 0.3327], ["Hf", "2a", 0, 0, 0], ["As", "2b", 0, 0, 0.5], ["As", "4e", 0, 0, 0.1608]]}}, "notes_on_the_results": {"notes": ["Through its 6 As, Y shares edges with 8 Y and 4 Hf, and corners with 5 Y (Y–As–Y 176 to 180°) and 1 Hf. Through its 6 As, Hf shares edges with 8 Y and 4 Hf, and corners with 2 Y and 4 Hf (Hf–As–Hf 180°).", "No lower state came from starting with parallel or opposed spins."]}, "run_times": {"relaxation_and_ground_state": ["The learned potential PET-MAD, first guess at the structure, which DFT may not use (6 atoms): 11 s on 4 vCPUs (AMD EPYC).", "r²SCAN single point, 9 runs: from 6 s (6 atoms, 243 k-points, light settings) to 32 s (12 atoms, 144 k-points, spin-polarised, light settings) on 4 vCPUs (Intel Xeon), summing to 2.1 min.", "r²SCAN single point (12 atoms, 144 k-points, spin-polarised, light settings): 19 s on 16 vCPUs (Intel Xeon).", "r²SCAN relaxation (6 atoms, 243 k-points, 4 steps): 8 s on 4 vCPUs (Intel Xeon).", "r²SCAN single point with band energies (6 atoms, 400 k-points, bands at 157 k-points): 36 s on 4 vCPUs (Intel Xeon).", "r²SCAN single point with density of states (6 atoms, 147 k-points, 1,176-point k-mesh for the density of states): 25 s on 4 vCPUs (Intel Xeon).", "r²SCAN+SOC single point with density of states (6 atoms, 147 k-points, 1,176-point k-mesh for the density of states): 10 s on 16 vCPUs (AMD EPYC).", "Together these used 22 vCPU-minutes."]}}